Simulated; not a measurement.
{"formula": "LiIn(CN2)2", "space_group": "Pbcn", "property": "band gap", "method": {"name": "HSE06, without phonons or spin–orbit coupling, but for the values that name the coupling", "program": "dft"}, "notes": ["HSE06's band edges were sought on its k-mesh, at points where the ground state's bands lie at or near their edges, and where its own levels pointed to a narrower gap. So a place that symmetry doesn't fix is usually taken from those bands, and is only rough.", "Coordinates of k are in the reciprocal axes of the conventional cell."], "structure": {"cell": {"a": 9.567, "b": 6.756, "c": 5.866}, "sites": [["Li", "4c", 0, 0.1135, 0.25], ["In", "4c", 0, 0.6326, 0.25], ["C", "8d", 0.2505, 0.122, 0.5833], ["N", "8d", 0.1241, 0.1286, 0.5905], ["N", "8d", 0.1204, 0.3879, 0.075]], "relaxed_in": "r²SCAN", "starting_structure": "a calculated one from the Materials Project"}, "values": {"band_gap_eV": 4.25, "gap_type": "direct", "valence_top_at": "near k = (0, 0, 0.4)", "conduction_bottom_at": "near k = (0, 0, 0.4)", "least_direct_gap_eV": 4.25, "band_gap_with_spin_orbit_eV": 4.25}, "ground_state": {"method": "r²SCAN", "program": "dft", "energy_above_hull_meV_per_atom": 0, "band_gap_eV": 3.46, "magnetic_order": "none"}, "notes_on_the_results": {"notes": ["Spin–orbit coupling doesn't change the gap in r²SCAN on this structure, and so is taken not to change HSE06's."], "on_the_method": {"known_error": "In our tests on crystals other than halides to which it gave 4 to 6 eV, HSE06 missed 14 measured band gaps by 0.4 eV on average, nearly always too narrow, and 28 edges of absorption by as much, either way."}}, "run_times": {"this_property": ["HSE06 single point with band energies (32 atoms, 18 k-points, bands at 10 k-points): 34 s on 16 vCPUs (AMD EPYC).", "r²SCAN+SOC single point with band energies (32 atoms, 24 k-points, with a search for the band edges over many further k-points): 18 s on 16 vCPUs (AMD EPYC).", "Together these used 14 vCPU-minutes.", "Of these, the runs added for a study of the band edges with spin–orbit coupling (methods run: r²SCAN+SOC) used 4.8 vCPU-minutes.", "A calculation may also rest on runs that weren't added for it."]}}